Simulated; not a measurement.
{"formula": "C8H16N2O2", "space_group": "P2_1/c", "property": "band gap", "method": {"name": "HSE06, without phonons or spin–orbit coupling, but for the values that name the coupling", "program": "dft", "known_error": "In our tests on crystals of molecules or rare-gas atoms, HSE06's gap was 2 to 4.6 eV narrower than our G₀W₀'s and 3.8 narrower than one measured band gap, though 0.3 above one edge of absorption."}, "notes": ["Coordinates of k are in the reciprocal axes of the conventional cell."], "values": {"band_gap_eV": 5.53, "gap_type": "direct", "valence_top_at": "Γ", "conduction_bottom_at": "Γ", "least_direct_gap_eV": 5.53, "band_gap_with_spin_orbit_eV": 5.53}, "structure": {"cell": {"a": 4.709, "b": 10.693, "c": 10.329, "beta": 114.34}, "sites": [["C", "4e", 0.0218, 0.1171, 0.3816], ["C", "4e", 0.0863, 0.6664, 0.7168], ["C", "4e", 0.2083, 0.6998, 0.2318], ["C", "4e", 0.2581, 0.6452, 0.3768], ["H", "4e", 0.0471, 0.6263, 0.6137], ["H", "4e", 0.1339, 0.1635, 0.7714], ["H", "4e", 0.0348, 0.639, 0.3855], ["H", "4e", 0.2545, 0.6079, 0.7995], ["H", "4e", 0.3206, 0.5474, 0.058], ["H", "4e", 0.3589, 0.5516, 0.391], ["H", "4e", 0.4289, 0.6982, 0.2203], ["H", "4e", 0.4135, 0.7056, 0.4617], ["O", "4e", 0.3028, 0.115, 0.4068], ["N", "4e", 0.0973, 0.5408, 0.0504]], "relaxed_in": "r²SCAN+rVV10", "starting_structure": "a measured one from the Crystallography Open Database"}, "ground_state": {"method": "r²SCAN+rVV10", "program": "dft", "energy_above_hull_meV_per_atom": 116, "band_gap_eV": 4.51, "magnetic_order": "none"}, "notes_on_the_results": {"notes": ["The valence bands are as high at the zone-boundary point k = (0, 0, 0.5), to within 0.01 eV.", "Spin–orbit coupling doesn't change the gap in r²SCAN on this structure, and so is taken not to change HSE06's.", "The remaining notes are on the crystal's structure and ground state.", "Its volume ends 8% smaller than in the measured structure from which it began. The calculation leaves out thermal and zero-point expansion."]}, "run_times": {"this_property": ["HSE06 single point with band energies (56 atoms, 12 k-points, bands at 4 k-points): 17 s on 16 vCPUs (AMD EPYC).", "r²SCAN single point, 2 runs (56 atoms): 6 s (24 k-points) and 12 s (84 k-points) on 16 vCPUs (AMD EPYC).", "r²SCAN single point with band energies, 2 runs (56 atoms, 24 k-points): 10 s (bands at 20 k-points) and 26 s (bands at 80 k-points) on 16 vCPUs.", "r²SCAN+SOC single point with band energies (56 atoms, 24 k-points, with a search for the band edges over many further k-points): 18 s on 16 vCPUs (AMD EPYC).", "Together these used 24 vCPU-minutes.", "Of these, the runs added for a study of the band edges with spin–orbit coupling (methods run: r²SCAN, r²SCAN+SOC) used 19 vCPU-minutes.", "A calculation may also rest on runs that weren't added for it."]}}